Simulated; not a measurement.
{"step": "MoH2Cp2* + O* → MoH2(cyclo[CCHCHCHCH])(Cp)* + OH*", "abbreviations": {"Cp": "cyclopentadienyl, C5H5"}, "face": "Mo(110)", "about": "Part of a network of reactions for the thermal atomic layer deposition of Mo on itself. The slab was cut from the crystal at rev-vdW-DF2's lattice (a = 3.149 Å), and is 6.7 Å thick, with its lowest 50% of atoms held. In rev-vdW-DF2's tests of this slab with Cl, CO and an adatom, a finer k-mesh than the energies' moved an energy of adsorption by up to 0.03 eV (1.5%), a wider cell (where the site was the same) by 0.02 eV (0.8%), and more held layers by 0.02 eV (0.9%), where the percentages are of those energies' mean size. ", "method": "Plane-wave PAW DFT in our DFT code. rev-vdW-DF2 made the structures and vibrations, from starts that learned potentials proposed, and r²SCAN+rVV10, optB88-vdW and RPBE are single points on those structures. optB88-vdW is close kin to rev-vdW-DF2, so their agreement shows little, and RPBE has no dispersion, so it binds large fragments too weakly. A star marks what is adsorbed. Each fragment is alone in its cell on a clean face, where a film that grows is crowded and rough. Energies are electronic, with no zero-point energy unless they say so. The slab is Mo100, with its lowest 50 atoms held, in a cell of 1.75 nm² by 25 Å, with a dipole correction. Its k-mesh is 2×2 shifted for structures and 3×3 for energies, which are extrapolated from a Gaussian smearing of 0.2 eV. Each energy had a search for lower electronic states. rev-vdW-DF2's also tested for a magnet, and the other methods have spin only where it found one. Wavenumbers are with the slab held still, so by the reduced mass the stretch of a bond to one of its atoms is too low, by up to about half where that atom is much the lighter. Reactants and products are each at their lowest found, and apart, from runs that aren't among those timed here. For a metal complex that any cycle doses, a whole silane, H2, O2, O3 and N2O, that is only among the forms in which it lands from the gas. Atoms count as bonded within 1.22 times the sum of their covalent radii plus 0.1 Å, and hollows of different stacking aren't told apart.", "search": "The learned potential PET-MAD began 18 scans and 40 guesses with the bonds half made, and refined the lowest, which it also tried at 24 other places. Another learned potential climbed from 32 copies of the lowest tops. DFT tried 2 of the lowest paths, and a lower one may exist. Moves between sites and conformers are taken to be faster than the step. One calculator jumped between all these structures, which is the likely cause of any warning on its trajectory's energy.", "known_errors": ["Against 15 barriers of small molecules on Ru, Rh, Ir and NiAl, derived from measurements (three are those of functionals that match molecular beams, one of them RPBE), the mean absolute error was 0.41 eV (46% of the mean size) in rev-vdW-DF2, 0.50 (55%) in r²SCAN+rVV10, 0.35 (39%) in optB88-vdW and 0.16 (18%) in RPBE. On average rev-vdW-DF2 put the 7 from the gas 0.56 eV (77%) too low, the 5 splittings on the surface 0.29 eV (31%) too low and the 3 recombinations 0.28 eV (22%) too high. In rev-vdW-DF2, 29 differences between them of over 0.2 eV (0.87 on average) were 58% off, and 86% had the right sign. So rev-vdW-DF2 missed our pass mark (0.2 eV and 25%, with differences under 50% off and 85% right in sign). RPBE met it. Trends between faces are barely tested. No measured case had a halogen, a precursor or a large ligand, or was on Mo or a silicide.", "In all 26 whole reactions that were checked against tabulated enthalpies (of metal halides, carbonyls and RuO₄), all four methods put the way from the gaseous precursor to the film too far uphill, by a mean 1.6 to 1.9 eV a molecule (47% to 57% of the mean size). Their spread doesn't show this error, and how it's shared among the steps is unknown.", "A random 162 steps were searched again on PET-MAD alone, about three times as hard and from another seed. In rev-vdW-DF2 its top was over 0.1 eV lower (about 14% of a typical barrier) in 24, and that much higher in 11. Only 10 of the lower ones were converged saddles that lead to the products, and those were at most 0.5 eV lower.", "As a test of the program alone, VASP made r²SCAN+rVV10 single points on the same structures for 1099 steps of smaller fragments without spin. Its barriers differed from our DFT code's by a mean 0.004 eV (0.6% of their mean size), and by at most 0.03."], "outcome": "The top is a saddle that was converged on DFT's forces, with a negative curvature along its mode. DFT relaxations from its two sides gave the structures before and after it. Those could stop at 0.05 eV/Å, so either may be a shelf and no true minimum.", "top_above_the_reactants_eV": {"rev-vdW-DF2": 1.55, "r²SCAN+rVV10": 1.65, "optB88-vdW": 1.55, "RPBE": 1.58, "range": "0.10 eV, 6% of their mean size (0.10 eV without RPBE)"}, "reaction_energy_eV": {"rev-vdW-DF2": 0.38, "r²SCAN+rVV10": 0.32, "optB88-vdW": 0.36, "RPBE": 0.19, "range": "0.19 eV, 61% of their mean size (0.06 eV without RPBE)", "signs": "agree"}, "rates": {"about": "By transition-state theory, at kT/h over the highest in free energy of the top and the two sides, with no tunnelling, diffusion or count of equivalent paths. Where two fragments meet, a constant is per site, and is to be multiplied by both coverages. The adsorbate's atoms vibrate harmonically on a rigid slab, with imaginary modes and those under 50 cm⁻¹ raised to that, which understates the entropy of what is loosely bound.", "°C": [200, 300, 400], "forward": {"rev-vdW-DF2_zero_point_change_to_the_top_eV": -0.08, "rev-vdW-DF2_prefactor_over_the_top_at_300_°C_per_s": "7.4e+12", "log10_rate_constant_per_s": {"rev-vdW-DF2": [-2.9, -0.1, 1.9], "r²SCAN+rVV10": [-3.9, -0.9, 1.1], "optB88-vdW": [-2.9, -0.1, 1.9], "RPBE": [-3.2, -0.4, 1.6], "range": [1.0, 0.8, 0.8], "range_without_RPBE": [1.0, 0.8, 0.8]}}, "backward": {"rev-vdW-DF2_zero_point_change_to_the_top_eV": -0.14, "rev-vdW-DF2_prefactor_over_the_top_at_300_°C_per_s": "2.9e+12", "log10_rate_constant_per_s": {"rev-vdW-DF2": [1.5, 3.5, 4.8], "r²SCAN+rVV10": [-0.1, 2.1, 3.6], "optB88-vdW": [1.2, 3.2, 4.6], "RPBE": [-0.9, 1.5, 3.1], "range": [2.4, 2.0, 1.7], "range_without_RPBE": [1.6, 1.4, 1.2]}}}, "in_rev-vdW-DF2": {"apart": {"MoH2Cp2*": "Mo to 4 Mo; C to 2 Mo (×4); C to 1 Mo; H to 1 Mo (×2)", "O*": "O to 3 Mo", "MoH2(cyclo[CCHCHCHCH])(Cp)*": "Mo to 4 Mo; C to 2 Mo; C to 1 Mo (×4); H to 2 Mo (×2)", "OH*": "O to 3 Mo"}, "along_the_path": {"before": {"eV_against_the_top_on_the_structures_mesh": -1.41, "parting_C20–H21_Å": 1.11, "forming_H21–O24_Å": 2.46, "bonded": "Mo to 4 Mo; C to 1 Mo (×3); C to 2 Mo; C to 3 Mo; H to 1 Mo (×2); O to 3 Mo"}, "top": {"eV_against_the_top_on_the_structures_mesh": 0.0, "parting_C20–H21_Å": 1.53, "forming_H21–O24_Å": 1.2, "bonded": "Mo to 4 Mo; C to 1 Mo (×3); C to 2 Mo; C to 3 Mo; H to 1 Mo (×3); O to 3 Mo"}, "after": {"eV_against_the_top_on_the_structures_mesh": -0.41, "parting_C20–H21_Å": 2.91, "forming_H21–O24_Å": 0.97, "bonded": "Mo to 4 Mo; C to 1 Mo (×4); C to 3 Mo; H to 1 Mo (×2); O to 3 Mo"}}, "at_the_top": {"bonds_to_the_slab_Å": {"Mo1–Mo(s)": [2.55, 2.8, 3.06, 3.11], "C12–Mo(s)": [2.19], "C14–Mo(s)": [2.37], "C16–Mo(s)": [2.64, 2.66], "C18–Mo(s)": [2.17], "C20–Mo(s)": [2.23, 2.42, 2.55], "H21–Mo(s)": [2.02], "H22–Mo(s)": [1.93], "H23–Mo(s)": [1.92], "O24–Mo(s)": [2.1, 2.12, 2.24]}, "own_bonds_Å": {"Mo1–C2": 2.34, "Mo1–C4": 2.36, "C2–C4": 1.42, "Mo1–C6": 2.36, "C4–C6": 1.42, "Mo1–C8": 2.35, "C6–C8": 1.43, "Mo1–C10": 2.34, "C2–C10": 1.43, "C8–C10": 1.43, "Mo1–C12": 2.4, "Mo1–H13": 2.15, "C12–C14": 1.5, "C14–C16": 1.43, "C16–C18": 1.44, "C12–C20": 1.53, "C18–C20": 1.48, "Mo1–H22": 1.82, "Mo1–H23": 1.82, "H21–O24": 1.2}, "bader_charge_e": -2.12, "bader_charges_e": {"Mo1": 0.91, "C2": -0.12, "C4": -0.12, "C6": -0.11, "C8": -0.14, "C10": -0.13, "C12": -0.35, "C14": -0.19, "C16": -0.16, "C18": -0.22, "C20": -0.55, "O24": -1.12}, "work_function_eV": {"clean": 4.84, "with_it": 4.06}, "d_band_centre_of_the_bonded_atoms_when_clean_eV": -0.2, "largest_move_of_a_slab_atom_Å": 0.15, "wavenumbers_cm-1": "1337i 41 49 75 113 123 156 187 190 215 244 320 325 326 335 348 367 388 483 496 571 581 587 602 638 656 691 749 773 786 798 806 817 820 841 864 871 886 901 961 984 990 994 1010 1035 1046 1053 1063 1088 1094 1104 1160 1221 1236 1286 1322 1341 1350 1354 1400 1411 1442 1466 2706 3072 3080 3093 3106 3114 3128 3150 3155", "structure_Å": "Mo1 0.00 0.00 2.18; C2 0.46 -1.28 4.08; H3 1.47 -1.59 4.32; C4 -0.19 -0.10 4.54; H5 0.25 0.67 5.16; C6 -1.50 -0.08 3.99; H7 -2.25 0.70 4.14; C8 -1.68 -1.27 3.22; H9 -2.61 -1.59 2.75; C10 -0.47 -2.01 3.27; H11 -0.30 -3.00 2.85; C12 1.29 2.02 2.19; H13 1.35 1.39 3.12; C14 0.56 3.31 2.31; H15 -0.42 3.38 2.79; C16 1.51 4.38 2.34; H17 1.30 5.38 2.73; C18 2.84 3.85 2.17; H19 3.73 4.30 2.61; C20 2.71 2.43 1.77; H21 4.21 2.19 1.89; H22 1.72 -0.56 1.92; H23 -1.20 1.34 1.92; O24 5.29 2.41 1.41; Mo(s) -0.81 -1.12 0.03; Mo(s) -1.75 1.48 0.08; Mo(s) 1.94 -1.10 0.08; Mo(s) 1.04 1.53 0.07; Mo(s) 0.06 4.10 0.13; Mo(s) 2.74 4.10 0.02; Mo(s) 3.77 1.42 0.08; Mo(s) 6.53 1.42 0.05; Mo(s) 5.54 4.04 0.07"}}, "notes": ["Whatever has over nine atoms other than H is in a wider cell than the rest. Each energy is taken against its own cell's clean slab."], "doubts": ["Some of these results are doubtful; see the notes after them."], "notes_on_the_results": {"doubts": ["MoH2Cp2* has a ring that lies on the slab, and holds its Mo by only one carbon, so it's well on the way to splitting.", "MoH2(cyclo[CCHCHCHCH])(Cp)* has a ring that lies on the slab, and holds its Mo by only one carbon, so it's well on the way to splitting."]}, "run_times": ["a search for a fragment's poses with the learned potential PET-MAD (123 atoms): 732 s on 16 vCPUs (AMD EPYC).", "a search for a step's saddles with the learned potential PET-MAD (124 atoms): 2,722 s on 16 vCPUs (AMD EPYC).", "rev-vdW-DF2 search for a saddle and its ends in our DFT code, with the learned potential PET-MAD choosing the steps, 2 runs (124 atoms): 1,356 to 1,734 s each on 16 vCPUs (AMD EPYC).", "rev-vdW-DF2 relaxation of a slab in our DFT code (100 atoms): 112 s on 16 vCPUs (AMD EPYC).", "rev-vdW-DF2 single point on a slab in our DFT code, with a search for lower electronic states, 3 runs (100 to 124 atoms): 64 to 883 s each on 16 vCPUs (AMD EPYC).", "r²SCAN+rVV10 single point on a slab in our DFT code, with a search for lower electronic states, 2 runs (100 to 124 atoms): 253 to 427 s each on 16 vCPUs (AMD EPYC).", "optB88-vdW single point on a slab in our DFT code, with a search for lower electronic states, 2 runs (100 to 124 atoms): 78 to 144 s each on 16 vCPUs (AMD EPYC).", "RPBE single point on a slab in our DFT code, with a search for lower electronic states, 2 runs (100 to 124 atoms): 63 to 86 s each on 16 vCPUs (AMD EPYC).", "searches for saddles and their ends with a learned potential, and not DFT (124 atoms): 12 s on one shared H100.", "rev-vdW-DF2 force constants of an adsorbate by finite differences in our DFT code, 4 runs (124 atoms): 1,493 to 1,961 s each on 16 vCPUs (AMD EPYC)."]}